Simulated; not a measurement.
{"formula": "RbNiPu2Se4", "space_group": "Cmcm", "property": "orbital make-up of the electronic states", "method": {"name": "r²SCAN+rVV10, with Löwdin's projections of the states", "program": "our DFT code", "known_error": "In our tests on 61 crystals, our DFT code and VASP agreed within 0.05 eV on a centre and 1 point on a share nine times in ten, but another choice of orbitals often changes a share by 10 to 60% of itself, and typically moves a centre by 0.1 eV, or by 0.3 for an early metal's d and 0.7 for a metal's p."}, "notes": ["Our DFT code projects the states on free atoms' orbitals, made orthogonal by Löwdin's method, and our own script averages over energy, so counts and shares are approximate.", "A shell's centre is the mean energy of the middle 80% of its filled states, over all its element's atoms, and its marks are the means around their 10% and 90% points. Its count includes its share of the bonds, so a formally empty shell has one too.", "Energies are from the Fermi level, and states are counted down to −12 eV, or −17 for Rb 4p, Pu 6d and Se 4p. A shell may have gaps between its marks, so its centre is a mean and needn't be a level. Weight in a distant band can pull a mark far out, and the centre too.", "In reality the 5f states of Pu are much changed by spin–orbit coupling and by correlation, which are left out, so their figures are only a rough guide.", "Densities of states are of both spins, and are converged to about 5%, except beside narrow peaks and in dips. Those at the Fermi level are averaged over about 0.1 eV, so beside a steep edge they take in its tail.", "The empty d shell of Rb isn't projected on, though those of Ca, Sr and Ba are. So the other atoms' figures take in part of that weight, and can read up to about a fifth higher than they would beside one of those three.", "The rest of the states lies in shells that aren't named, such as most elements' outer s, or in no orbital, as between the atoms. Most metals' empty p shells aren't projected on, so their neighbours' counts and shares take in part of that weight.", "The d shell of Pu is wide enough to take in part of the neighbours' states, so its weight in the filled states and at the Fermi level can be too high.", "These states are calculated without spin–orbit coupling, which would split Rb 4p and Se 4p.", "The remaining notes are on the crystal's structure and ground state.", "A partly filled 5f shell has several states in r²SCAN, and a calculation can end in one that is up to 0.1 eV per atom above the lowest, with another gap and another ranking of the magnetic orders. In our tests, r²SCAN's volumes for metals with moments on plutonium ran from 6% too small to 10% too large.", "The ground state's moments on plutonium are the spins alone, without the orbital moments that spin–orbit coupling brings. The real moments on plutonium, and their order, may be quite different, and in many such metals they vanish.", "DFT can miss strong correlation in the 5f bands of plutonium, so the real states at the Fermi level may be quite different.", "Without a U, r²SCAN+rVV10 can turn an insulating sulfide or selenide with moments into a metal, as r²SCAN did GaV₄S₈ in our tests, though most such metals had no gap in HSE06 either.", "r²SCAN+rVV10 can give a metal moments that are too large, or that the real one lacks, and can choose the wrong order."], "caution": "The crystal's structure or ground state is in some doubt; see the notes after the results.", "structure": {"cell": {"a": 4.155, "b": 14.52, "c": 14.178}, "sites": [["Rb", "4c", 0, 0.1061, 0.25], ["Ni", "4c", 0, 0.8406, 0.25], ["Pu", "8f", 0, 0.366, 0.0589], ["Se", "4a", 0, 0, 0], ["Se", "4c", 0, 0.424, 0.25], ["Se", "8f", 0, 0.2602, 0.6157]], "relaxed_in": "r²SCAN+rVV10", "starting_structure": "a calculated one from the Alexandria database"}, "values": {"filled_shells": {"Rb 4p": {"electrons_per_atom": 6.0, "centre_eV": -11.47, "lower_mark_eV": -11.6, "upper_mark_eV": -11.4}, "Ni 3d": {"electrons_per_atom": 8.8, "centre_eV": -1.87, "lower_mark_eV": -3.9, "upper_mark_eV": -0.6}, "Pu 6d": {"electrons_per_atom": 2.1, "centre_eV": null, "lower_mark_eV": null, "upper_mark_eV": -1.5}, "Pu 5f": {"electrons_per_atom": 5.4, "centre_eV": -0.98, "lower_mark_eV": -2.2, "upper_mark_eV": -0.4}, "Se 4p": {"electrons_per_atom": 4.6, "centre_eV": -3.35, "lower_mark_eV": -4.8, "upper_mark_eV": -1.7}}, "states_at_the_fermi_level_per_eV_per_atom": 0.35, "mean_states_per_eV_per_atom_in_ranges_from_the_fermi_level": {"−1.5 to 0 eV": 1.31, "−0.3 to 0 eV": 0.37, "0 to 0.3 eV": 0.28, "0 to 1.5 eV": 0.44}, "shares_at_the_fermi_level_percent": {"Ni 3d": 41, "Pu 5f": 36, "Se 4p": 10, "Pu 6d": 10, "the rest": 3}, "states_at_the_fermi_level_per_eV_per_atom_of_its_element": {"Ni 3d": 1.13, "Pu 6d": 0.14, "Pu 5f": 0.49, "Se 4p": 0.07}}, "ground_state": {"method": "r²SCAN+rVV10", "program": "our DFT code", "energy_above_hull_meV_per_atom": 29, "magnetic_order": "antiferromagnetic", "kind_of_order_is_decided_in_this_method": false}, "notes_on_the_results": {"notes": ["Part of Pu 6d lies far down, among the s bands, which pull its lower mark down to −13.3 eV, and can pull its centre too, which comes out at −4.81 eV, so neither is given as a value.", "Within 1.5 eV of the Fermi level the density of states, per eV and atom and averaged over about 0.1 eV, is highest (2.27) at −1.35 eV. It stays above half of that from −1.53 to −1.12 eV, which reaches beyond those 1.5 eV. Within 1.5 eV of the Fermi level it is lowest (0.067) at +1.20 eV.", "The remaining notes are on the crystal's structure and ground state.", "The magnetic order is undecided, since the lowest states are too close to rank with confidence."]}, "run_times": {"this_property": ["Our DFT code, r²SCAN+rVV10 single point with density of states (32 atoms, 81 k-points, 400-point k-mesh for the density of states, spin-polarised): 9.9 min on 16 vCPUs (Intel Xeon)."]}}